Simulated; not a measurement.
{"formula": "In3AlTe4", "space_group": "Pmn2_1", "property": "band gap", "method": {"name": "HSE06, without phonons or spin–orbit coupling, but for the values that name the coupling", "program": "dft", "known_error": "In our tests HSE06 closed several narrow gaps, of up to 0.3 eV, and an optical one of 0.75 eV. A zero can also be false where the real crystal has a lower symmetry."}, "notes": ["The calculation keeps the crystal's symmetry, so it could miss a gap that needs orbitals or charges to order, or atoms to pair."], "values": {"band_gap_eV": 0.0, "band_gap_with_spin_orbit_eV": 0.0}, "structure": {"cell": {"a": 11.53, "b": 6.753, "c": 6.721}, "sites": [["In", "2a", 0, 0.2475, 0], ["In", "4b", 0.2498, 0.2788, 0.4694], ["Al", "2a", 0, 0.8214, 0.4313], ["Te", "2a", 0, 0.2017, 0.5179], ["Te", "2a", 0, 0.7712, 0.0416], ["Te", "4b", 0.2153, 0.7179, 0.5252]], "relaxed_in": "r²SCAN+rVV10", "starting_structure": "a calculated one from the Alexandria database"}, "ground_state": {"method": "r²SCAN+rVV10", "program": "dft", "energy_above_hull_meV_per_atom": 111, "band_gap_eV": 0.0, "band_gap_with_spin_orbit_eV": 0.0, "magnetic_order": "none"}, "notes_on_the_results": {"notes": ["The valence and conduction bands overlap, by at least 0.68 eV.", "When HSE06 is made self-consistent with spin–orbit coupling, any gap is still under 0.05 eV."]}, "run_times": {"this_property": ["HSE06 single point with band energies (16 atoms, 32 k-points, bands at 3 k-points): 27 s on 32 vCPUs (AMD EPYC).", "HSE06+SOC single point with band energies (16 atoms, 32 k-points, bands at 2 k-points): 7.8 min on 16 vCPUs (Intel Xeon).", "Together these used 2.3 vCPU-hours."]}}